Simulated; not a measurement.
{"formula": "Hf2ZrN4", "space_group": "Cmcm", "property": "elastic stiffness", "method": {"name": "r²SCAN, from the stresses under strains of about 1% with the atoms relaxed, at 0 K", "program": "dft", "known_error": "In our tests of r²SCAN on semiconductors and insulators without moments, the bulk modulus was typically 6% from the measured one (167 crystals), and the shear modulus 4%, mostly too high (57)."}, "notes": ["The constants are the independent ones, in Voigt's notation, with x along a and y in the plane of a and b.", "The first three moduli are a polycrystal's, as Hill's means of Reuss's and Voigt's bounds, and they give the sound speeds and the Debye temperature. The hydrostatic bulk modulus is a single crystal's, in the limit of zero pressure. The minimum conductivity is Cahill's estimate of what vibrations alone would carry in the same solid fully disordered, at high temperature, and isn't the crystal's.", "An elastically stable crystal can still have unstable vibrations.", "The values leave out spin–orbit coupling."], "caution": "The crystal's structure or ground state is in some doubt; see the notes after the results.", "values": {"bulk_modulus_GPa": 246, "shear_modulus_GPa": 139, "young_modulus_GPa": 351, "poisson_ratio": 0.26, "elastically_stable": true, "elastic_constants_GPa": {"C11": 602, "C12": 104, "C13": 108, "C22": 491, "C23": 169, "C33": 377, "C44": 166, "C55": 73.0, "C66": 144}, "density_g_per_cm3": 9.99, "hydrostatic_bulk_modulus_GPa": 243, "bulk_modulus_bounds_GPa": [243, 248], "shear_modulus_bounds_GPa": [129, 149], "universal_anisotropy_index": 0.81, "bulk_over_shear_modulus": 1.77, "young_moduli_along_x_y_z_GPa": [564, 410, 310], "linear_compressibilities_along_x_y_z_per_TPa": [1.14, 1.18, 1.8], "longitudinal_sound_speed_km_per_s": 6.57, "transverse_sound_speed_km_per_s": 3.73, "mean_sound_speed_km_per_s": 4.15, "debye_temperature_K": 540, "minimum_lattice_thermal_conductivity_W_per_m_K": 1.5}, "structure": {"cell": {"a": 3.105, "b": 10.361, "c": 10.426}, "sites": [["Hf", "8f", 0, 0.3684, 0.0727], ["Zr", "4c", 0, 0.1151, 0.25], ["N", "4a", 0, 0, 0], ["N", "4c", 0, 0.4726, 0.25], ["N", "8f", 0, 0.27, 0.6205]], "relaxed_in": "r²SCAN", "starting_structure": "a calculated one from the Open Quantum Materials Database"}, "ground_state": {"method": "r²SCAN", "program": "dft", "energy_above_hull_meV_per_atom": 0, "magnetic_order": "none"}, "notes_on_the_results": {"notes": ["The remaining notes are on the crystal's structure and ground state.", "In r²SCAN, a gap as narrow as this crystal's is often half the real one, or less."]}, "run_times": {"this_property": ["r²SCAN relaxation in a fixed cell for the elastic constants, 7 runs (14 atoms, 2,166 k-points): from 2.0 min (4 steps) to 5.8 min (6 steps) on 16 vCPUs, summing to 26 min.", "r²SCAN single point for the elastic constants (14 atoms, 2,166 k-points): 22 s on 16 vCPUs (AMD EPYC).", "Together these used 7.1 vCPU-hours."]}}